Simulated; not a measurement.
{"formula": "LaMgZn2Ga2", "space_group": "P-3m1", "property": "plasma frequency and Fermi velocity", "method": {"name": "r²SCAN", "program": "The DFT code and BoltzTraP2 26.3.1", "known_error": "In our tests on 28 metals, its plasma frequencies missed the measured ones by 13% in the median and were mostly too high, most of all in the magnets Fe and FeSn, at 1.7 and 2.6 times the measured."}, "notes": ["BoltzTraP2 interpolated the bands from 523 irreducible k-points. The sums over the Fermi surface are at 300 K, without spin–orbit coupling. The plasma frequency is Drude's, unscreened. All electrons are taken to have one mean free path λ, which isn't calculated. Correlations that make electrons heavier are left out."], "structure": {"cell": {"a": 4.356, "c": 7.27}, "sites": [["La", "1a", 0, 0, 0], ["Mg", "1b", 0, 0, 0.5], ["Zn", "2d", "1/3", "2/3", 0.3016], ["Ga", "2d", "1/3", "2/3", 0.7246]], "relaxed_in": "r²SCAN", "starting_structure": "a calculated one from the Alexandria database"}, "values": {"plasma_frequency_eV": 4.45, "rms_fermi_velocity_1e5_m_per_s": 6.17, "resistivity_times_mean_free_path_1e-16_ohm_m2": 16.7, "lowest_plasma_frequency_eV": 4.35, "highest_plasma_frequency_eV": 4.62, "resistivity_times_mean_free_path_along_best_axis_1e-16_ohm_m2": 15.6, "resistivity_times_mean_free_path_along_worst_axis_1e-16_ohm_m2": 17.4}, "ground_state": {"method": "r²SCAN", "program": "dft", "energy_above_hull_meV_per_atom": 26, "magnetic_order": "none"}, "notes_on_the_results": {"notes": ["The plasma frequency is 4.35 eV in the ab plane and 4.62 along c, with a root mean square of 4.45. On their own k-mesh, these sums have 0.40 states per eV and atom at the Fermi level.", "The resistivity times λ is 17.4 × 10⁻¹⁶ Ω m² in the ab plane and 15.6 along c, with a harmonic mean of 16.7."]}, "run_times": {"this_property": ["r²SCAN single point with band energies, 2 runs (6 atoms, 450 k-points): 14 s (bands at 82 k-points) and 19 s (bands at 211 k-points) on 4 vCPUs (AMD EPYC).", "r²SCAN single point with band energies, 3 runs (6 atoms, 450 k-points): from 8 s (bands at 523 k-points) to 11 s (bands at 320 k-points) on 16 vCPUs (AMD EPYC), summing to 27 s.", "BoltzTraP2, band interpolation and Boltzmann transport, 3 runs (6 atoms, 6 bands): from 8 s (82 irreducible k-points) to 11 s (211 irreducible k-points) on 4 vCPUs (AMD EPYC), summing to 28 s.", "Together these used 11 vCPU-minutes."]}}